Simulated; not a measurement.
{"formula": "Hg2(H4TeO6)(H6TeO6)·2H2O", "space_group": "P-1", "property": "band gap under pressure", "method": {"name": "r²SCAN+rVV10, from cells of slightly less and more volume with the shape and atoms relaxed, at 0 K", "program": "dft", "known_error": "In our tests of r²SCAN on nine mostly stiff crystals without moments, the gap's dE/d ln V was on average 1.0 eV from the measured one and its dE/dP 7 meV per GPa, though a soft crystal's error per GPa can be many times that."}, "notes": ["Its molecules, chains or layers are only weakly bound to one another, so the modulus, and any slope per GPa, is rough.", "The slopes leave out spin–orbit coupling, which can change them.", "The remaining notes are on the crystal's structure and ground state.", "The gap in r²SCAN+rVV10 is typically 20 to 30% too narrow, by our tests."], "caution": "Some of these results are doubtful; see the notes after them.", "values": {"gap_slope_with_pressure_meV_per_GPa": -22.2, "gap_slope_with_log_volume_eV": 0.43, "least_direct_gap_slope_with_log_volume_eV": 0.05, "hydrostatic_bulk_modulus_GPa": 19.2}, "structure": {"cell": {"a": 6.001, "b": 6.562, "c": 8.736, "alpha": 91.34, "beta": 106.55, "gamma": 95.31}, "sites": [["Hg", "2i", 0.321, 0.0544, 0.4014], ["H", "2i", 0.0783, 0.2606, 0.718], ["H", "2i", 0.1271, 0.7266, 0.7438], ["H", "2i", 0.1916, 0.3565, 1.014], ["H", "2i", 0.283, 0.4984, 0.3356], ["H", "2i", 0.3809, 0.6656, 0.1348], ["H", "2i", 0.4356, 1.0357, 0.0885], ["H", "2i", 0.4683, 0.5151, 0.7938], ["Te", "1a", 0, 0, 0], ["Te", "1g", 0, 0.5, 0.5], ["O", "2i", 0.026, 0.24, 0.6004], ["O", "2i", 0.038, 0.1241, 0.2017], ["O", "2i", 0.1103, 0.2556, 0.9248], ["O", "2i", 0.2133, 0.6352, 0.6926], ["O", "2i", 0.2672, 0.442, 0.4368], ["O", "2i", 0.3217, 0.9162, 0.0695], ["O", "2i", 0.3721, 0.5237, 0.1662]], "relaxed_in": "r²SCAN+rVV10", "starting_structure": "a calculated one from the Materials Project"}, "ground_state": {"method": "r²SCAN+rVV10", "program": "dft", "energy_above_hull_meV_per_atom": 19, "band_gap_eV": 3.47, "band_gap_with_spin_orbit_eV": 3.47, "magnetic_order": "none"}, "notes_on_the_results": {"notes": ["With 2% less and more volume (steps of 0.02 in ln V), and the shape and atoms relaxed, the pressure changes by +0.38 and −0.39 GPa, which is a bulk modulus of 19.2 GPa. Each 1% of volume changes a by 0.22%, b by 0.54% and c by 0.15%, and the angles too.", "The r²SCAN+rVV10 gap changes by −9 meV when squeezed and by +8 meV when stretched, so dE/d ln V is 0.43 eV and dE/dP is −22.2 meV per GPa.", "The least direct gap changes by −1 meV when squeezed and by +1 meV when stretched, so its dE/d ln V is 0.05 eV and its dE/dP is −2.8 meV per GPa.", "A slope of under 1 eV in the volume is within the method's error, so even its sign is unsure."]}, "run_times": {"this_property": ["r²SCAN+rVV10 relaxation in a fixed cell, 11 runs (32 atoms, 120 k-points): from 10 s (1 step) to 50 s (7 steps) on 16 vCPUs (AMD EPYC), summing to 6.7 min.", "r²SCAN+rVV10 single point with band energies, 3 runs (32 atoms, 32 k-points, bands at 82 k-points): 10 to 16 s each on 16 vCPUs (AMD EPYC), summing to 40 s.", "Together these used 2.0 vCPU-hours."]}}